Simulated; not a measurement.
{"formula": "RbCdPdBr6", "space_group": "C2", "property": "band gap", "method": {"name": "HSE06, without phonons or spin–orbit coupling", "program": "dft", "known_error": "In our one test on a magnet of a 4d or 5d metal HSE06's gap was about 2 eV wider than the measured one, and in 44 magnetic insulators of 3d metals it missed by 0.7 eV on average."}, "notes": ["Whether the gap is direct is judged in the zone of the magnetic cell, which is twice as large as the crystal's primitive cell and folds its bands.", "The remaining notes are on the crystal's structure and ground state.", "r²SCAN+rVV10 can choose the wrong magnetic order, or give one to a crystal that really has none."], "caution": "The crystal's structure or ground state is in some doubt; see the notes after the results.", "values": {"band_gap_eV": 1.62, "gap_type": "indirect", "least_direct_gap_eV": 1.67, "sizes_of_the_largest_moments_within_atomic_spheres_μB": {"Pd": 0.52, "Br": 0.15}}, "structure": {"cell": {"a": 7.084, "b": 11.484, "c": 7.527, "beta": 93.11}, "sites": [["Rb", "2a", 0, 0, 0], ["Cd", "2b", 0, 0.6743, 0.5], ["Pd", "2b", 0, 0.3261, 0.5], ["Br", "4c", 0.1407, 0.4815, 0.6931], ["Br", "4c", 0.1711, 0.1781, 0.6902], ["Br", "4c", 0.2066, 0.8131, 0.7224]], "relaxed_in": "r²SCAN+rVV10", "starting_structure": "a calculated one from the Alexandria database"}, "ground_state": {"method": "r²SCAN+rVV10", "program": "dft", "energy_above_hull_meV_per_atom": 88, "band_gap_eV": 0.74, "magnetic_order": "antiferromagnetic", "kind_of_order_is_decided_in_this_method": false}, "notes_on_the_results": {"notes": ["The remaining notes are on the crystal's structure and ground state.", "The magnetic order is undecided, since the lowest states are too close to rank with confidence.", "The gap depends on the order: in r²SCAN+rVV10 and on the same k-points, another state, with a net moment of 1.0 μB per formula unit, has a gap that is 0.07 eV narrower."]}, "run_times": {"this_property": ["HSE06 single point with band energies (18 atoms, 12 k-points, bands at 7 k-points, spin-polarised): 99 s on 32 vCPUs (Intel Xeon)."]}}